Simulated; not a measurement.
{"formula": "VFeNi6", "space_group": "P4/mmm", "property": "magnetocrystalline anisotropy and orbital moments", "method": {"name": "r²SCAN with spin–orbit coupling, in the projected form, by second variation, summed by tetrahedra", "program": "dft", "known_error": "On 20 ferromagnetic metals in our tests, given their measured structures and orders, it had the measured easy direction for 16 and the anisotropy constant within a factor of two for 10, but another order can reverse its sign. r²SCAN has no unique form for spins that can tilt. On 60 random magnets with small cells, in the DFT code but with smearing, older PAW data and coarser k-meshes, the spin–orbit part in its multicollinear form, which we trust less, differed from the projected form's by a median of 21%, and had the other sign for 6. In the projected form, second variation came within 10% of self-consistent runs for 56 of the 58 of those that had both."}, "notes": ["The anisotropy is for 0 K, and includes the dipolar energy. We haven't tested the orbital moments against measurements.", "The remaining notes are on the crystal's structure and ground state.", "r²SCAN puts the magnetic metals Cr, Fe and Co too low in energy beside many of their compounds, so one that has been made can seem unstable, most of all where that element is among its competing phases.", "r²SCAN can give a metal moments that are too large, or that the real one lacks, and can choose the wrong order."], "structure": {"cell": {"a": 3.515, "c": 7.029}, "sites": [["V", "1a", 0, 0, 0], ["Fe", "1b", 0, 0, 0.5], ["Ni", "1c", 0.5, 0.5, 0], ["Ni", "1d", 0.5, 0.5, 0.5], ["Ni", "4i", 0, 0.5, 0.2475]], "relaxed_in": "r²SCAN", "starting_structure": "a calculated one from the Alexandria database"}, "values": {"anisotropy_constant_MJ_per_m3": -0.37, "anisotropy_energy_meV_per_magnetic_atom": -0.1, "easy_plane_at_right_angles_to": "c", "direction_is_clear_of_the_k_point_error": true, "orbital_moments_μB": {"spins along c": {"Fe": 0.057, "Ni2": 0.039, "Ni3": 0.024}, "spins along a": {"Fe": 0.055, "Ni2": 0.041, "Ni3": 0.023}}}, "ground_state": {"method": "r²SCAN", "program": "dft", "energy_above_hull_meV_per_atom": 29, "magnetic_order": "antiferromagnetic"}, "notes_on_the_results": {"notes": ["In the calculated order, spins are parallel out to 5.56 Å, and opposed in 1/3 of the Fe–Fe pairs at 7.03 Å and in 1/3 of the Ni2–Ni2 pairs at 7.03 Å. That leaves out the Ni atoms with smaller moments. An element's sites are numbered as they come in the structure. The real crystal's pattern can be another.", "Spin–orbit coupling is added to the collinear state by second variation. In r²SCAN the spin moments within atomic spheres are Fe ±3.29, Ni2 ±0.65, Ni3 ±0.41 μB. The magnetic atoms are taken to be those of Fe and Ni2.", "The spins lie in the plane at right angles to c. Along c they cost 0.100 meV per magnetic atom more, so K = −0.369 MJ/m³, to within about 0.013 from the k-points and how they are summed.", "In meV per magnetic atom, the energy along a less that along c is made of −0.007 from spin–orbit coupling in second variation with smearing, −0.002 from removing the smearing and −0.091 from the dipolar fields between the atoms (without a sample's shape). Half the change in each element's spin–orbit energy is V +0.003, Fe +0.006, Ni −0.017. That splits what two elements cause together equally between them, and would add up to the first part if second order were exact.", "Orbital moments are means over a site's atoms, projected on orthogonalised (Löwdin) atomic orbitals, in second variation, and positive where parallel to the atom's spin.", "The dipolar part is summed over the spin density of the run without spin–orbit coupling. It leaves out each atom's field on itself, taking an atom to be all the points that lie nearest to it.", "In its projected form, r²SCAN sees the spin density only along the direction that is being tested, so a tilt of the spins away from that direction has no exchange field.", "The finest k-mesh has 2,904 points. The directions' energies are summed on it by tetrahedra, which have no smearing but converge more slowly with the k-mesh. The density, the spin and orbital moments and the elements' shares have a Gaussian smearing of 0.1 eV. The PAW data and the cutoff, of 561 eV, are the defaults of the DFT code."]}, "run_times": {"this_property": ["r²SCAN single point (16 atoms, 363 k-points, spin-polarised): 68 s on 8 vCPUs (Intel Xeon).", "NumPy and SciPy, dipolar sum over the spin density: 13 s on 8 vCPUs (Intel Xeon).", "r²SCAN single point with force-theorem magnetic anisotropy, continued from the converged state (16 atoms, 363 k-points, 2,904-point k-mesh for the non-self-consistent bands, spin-polarised): 16 min on 8 vCPUs (Intel Xeon).", "Together these used 2.4 vCPU-hours."]}}